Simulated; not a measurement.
{"formula": "NaCu2PSe4", "space_group": "I-42m", "property": "spin–orbit splittings at the band edges", "method": {"name": "r²SCAN with spin–orbit coupling", "program": "dft", "known_error": "In our tests on 11 semiconductors with no atom heavier than tellurium, r²SCAN's split-off energies were typically 5% under the measured ones (in Carrier and Wei, arXiv:cond-mat/0403409), while its gaps are usually too narrow, and its spin splittings have had only one test against measurement (Sakano et al., arXiv:1205.3005)."}, "notes": ["The bands, and so the gap, were made self-consistent with spin–orbit coupling, with no atom moved.", "Coordinates of k are in the reciprocal axes of the conventional cell.", "The remaining notes are on the crystal's structure and ground state.", "r²SCAN puts Cu's and Ag's filled d levels too high, so such a compound's gap is typically 0.6 to 1.1 eV too narrow, and can close."], "caution": "Some of these results are doubtful; see the notes after them.", "values": {"r²SCAN_gap_without_the_coupling_eV": 1.14, "r²SCAN_gap_with_the_coupling_eV": 1.14, "valence_top_at": "near k = (0.5, 0.48, 0)", "conduction_bottom_at": "Γ", "valence_spin_splitting_meV": 4, "valence_spin_splitting_coefficient_α_eV_Å": 0.12, "conduction_spin_splitting_meV": 0, "conduction_spin_splitting_coefficient_α_eV_Å": "under 0.05"}, "structure": {"cell": {"a": 6.101, "c": 9.612}, "sites": [["Na", "2a", 0, 0, 0], ["Cu", "4d", 0, 0.5, 0.25], ["P", "2b", 0, 0, 0.5], ["Se", "8i", 0.2097, 0.2097, 0.3623]], "relaxed_in": "r²SCAN", "starting_structure": "a calculated one from the Alexandria database"}, "ground_state": {"method": "r²SCAN", "program": "dft", "energy_above_hull_meV_per_atom": 27, "magnetic_order": "none"}, "notes_on_the_results": {"notes": ["r²SCAN's gap with the coupling, 1.14 eV, is well under HSE06's with spin–orbit coupling, 1.96, which can make the spin splittings many times too large.", "Without the coupling, neither edge is a threefold level that lies clear of the other bands, so no split-off energy is given.", "Spins at the valence edge: the band's two branches lie 3.5 meV apart. The edge lies 0.017 Å⁻¹ from the zone-boundary point k = (0.5, 0.5, 0), where time reversal makes them meet, and under 1 meV higher than the band there. Near that point they part by 2αk, with a linear coefficient α of 0.12 eV Å along [1 −1 0], 0.09 along [1 1 0], and next to nothing at right angles to both. The spins turn the opposite way to k as k goes round the point, in Dresselhaus's pattern. Their component along any one axis makes up at most 62% of their squared length, with each direction of k weighted by its splitting squared. The points that are equivalent to it, or nearly, have other axes, and over them all the share is 50%. Rashba's pattern makes up 1% of the spins' squared length, with the same weights.", "Spins at the conduction edge: the band's two branches lie within 1 meV of each other. Near Γ they have no splitting that is linear in k, or one with a coefficient under 0.05 eV Å. The fit gives about 0.037, which is too small to be resolved here."]}, "run_times": {"this_property": ["r²SCAN+SOC single point with band energies (8 atoms, 75 k-points, with a search for the band edges over many further k-points): 30 s on 16 vCPUs (Intel Xeon)."]}}